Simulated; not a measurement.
{"formula": "MoSe2", "space_group": "P-6m2", "property": "band gap", "method": {"name": "HSE06, without phonons or spin–orbit coupling, but for the values that name the coupling", "program": "dft", "known_error": "In our tests on 150 semiconductors to which it gave 1 to 4 eV, HSE06 missed the measured gap by 0.3 eV on average, and was up to about 1 eV too narrow in ionic ones."}, "notes": ["HSE06's band edges were sought on its k-mesh, at points where the ground state's bands lie at or near their edges, and where its own levels pointed to a narrower gap. So a place that symmetry doesn't fix is usually taken from those bands, and is only rough.", "Coordinates of k are in the reciprocal axes of the conventional cell."], "caution": "The crystal's structure or ground state is in some doubt; see the notes after the results.", "values": {"band_gap_eV": 1.49, "gap_type": "indirect", "valence_top_at": "A", "conduction_bottom_at": "near k = (0.18, 0.18, 0)", "least_direct_gap_eV": 1.84, "least_direct_gap_at": "H", "band_gap_with_spin_orbit_eV": 1.48}, "measured": ["Measured on MoSe2 (2H, P63/mmc): band gap 1.09 eV.", "Measured on MoSe2 (2H, P63/mmc): band gap 1.09 eV (bulk).", "Measured on MoSe2 (P63/mmc): smallest direct gap 1.57 eV (300 K, A exciton transition energy, exciton binding not added).", "Measured on MoSe2 (P63/mmc): smallest direct gap 1.54 eV (spectroscopic ellipsometry).", "Measured on MoSe2 (2H, P63/mmc): smallest direct gap 1.69 eV (single crystal, 77 K, A exciton series limit, E perpendicular to c, exciton absorption series)."], "structure": {"cell": {"a": 3.304, "c": 20.25}, "sites": [["Mo", "1a", 0, 0, 0], ["Mo", "2h", "1/3", "2/3", 0.3233], ["Se", "2g", 0, 0, 0.2414], ["Se", "2g", 0, 0, 0.4051], ["Se", "2h", "1/3", "2/3", 0.0819]], "relaxed_in": "r²SCAN+rVV10", "starting_structure": "a calculated one from the Alexandria database"}, "ground_state": {"method": "r²SCAN+rVV10", "program": "dft", "energy_above_hull_meV_per_atom": 8, "band_gap_eV": 1.07, "magnetic_order": "none"}, "notes_on_the_results": {"notes": ["The gap with spin–orbit coupling is HSE06's, less the 0.01 eV that the coupling takes from the gap in r²SCAN on this structure.", "The remaining notes are on the crystal's structure and ground state.", "The crystal lies 8 meV per atom above another structure of this formula, one from the Materials Project in space group R3m."]}, "run_times": {"this_property": ["HSE06 single point with band energies (9 atoms, 128 k-points, bands at 3 k-points): 25 s on 16 vCPUs (AMD EPYC).", "r²SCAN single point, 2 runs (9 atoms): 9 s (98 k-points) and 11 s (242 k-points) on 4 vCPUs (AMD EPYC).", "r²SCAN single point with band energies, 2 runs (9 atoms, 98 k-points): 8 s (bands at 18 k-points) and 10 s (bands at 47 k-points) on 4 vCPUs (AMD EPYC).", "r²SCAN+SOC single point with band energies (9 atoms, 98 k-points, with a search for the band edges over many further k-points): 22 s on 16 vCPUs (AMD EPYC).", "Together these used 15 vCPU-minutes.", "Of these, the runs added for a study of the band edges with spin–orbit coupling (methods run: r²SCAN, r²SCAN+SOC) used 8.4 vCPU-minutes.", "A calculation may also rest on runs that weren't added for it."]}}